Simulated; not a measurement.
{"material": "amorphous SiO₂/largely crystalline HfO₂ with an oxide layer of 50% Ca and 50% Dy", "family": "dipole layers between amorphous silica and largely crystalline hafnia", "design": {"dopant": "Ca", "codopant": "Dy", "share": 50}, "added_cations_1e14_per_cm2": {"Ca": 3.63, "Dy": 3.63}, "method": "Learned potentials made this structure. NEP89 quenched the two films, and PET-MAD relaxed them, and then, with every mass set to 25 u, melted the middle of the stack at 5000 K, held it at 3200 K for 4.5 ps, cooled it to 1400 K in 9 ps and then to 100 K, and relaxed it. r²SCAN in our DFT code at 500 eV (PAW, Γ point, dipole correction) then relaxed it for up to 12 steps, towards 0.12 eV/Å. Atoms tagged 0 stayed where the potentials put them, and those tagged 2 moved as one body. The undoped stacks' and crystalline oxides' values were calculated beforehand in our DFT code, with the same PAW files. A threshold shift is the vacuum step of a blank, which is the same stack with a layer of HfO₂, less this stack's. The learned potential is poor for open 4f shells, so it melted Y in place of Dy, and only the DFT relaxation tells the two apart. There Dy is trivalent, with its 4f electrons held in the core, so their levels are left out of the gap.", "check_against_measurements": "This method missed its check: for six elements, differences between mean shifts were 0.32 V off, where 0.25 was allowed and predicting no change gives 0.44. That supports a large change's direction, and not its size. The other quantities are unchecked. No measured shift was compared for Ca. Measured with Dy alone, in other stacks: about −0.25 V from a 1 nm cap, of which an unknown share reached the interface (Van Elshocht et al., Journal of Vacuum Science and Technology B 27, 209, 2009).", "limits": "There is no silicon channel, gate metal or fixed charge, and the layer was put at the interface by hand. The potentials have no explicit long-range electrostatics. PET-MAD's energies favour large dipoles more than r²SCAN's do, so it probably exaggerates differences between layers. The slab's free faces can set its gap. The melt's height is fixed by an assumed volume for each oxide, which the added thickness mostly repeats.", "note": "This is one small glass. Its step scatters from glass to glass by 0.6 to 1.2 V, depending on the layer, so only the mean of many is a prediction. A state's shares are as our DFT code divides it among the atoms, and another division would give other shares.", "caution": "Some of these results are doubtful; see the notes after them.", "zero_of_the_shifts": "The blank only adds HfO₂ to HfO₂, which should shift nothing, yet its vacuum step lies 0.26 ± 0.05 V from that of the stack with no layer, for an unknown cause. So the zero of these shifts is unsure by about that much, and those from the blank were mostly more negative than the measured ones.", "threshold_shift_of_all_cells_V": {"mean": -0.68, "standard_error": 0.082, "cells": 128, "mean_from_the_stack_with_no_layer": -0.415}, "r2SCAN": {"vacuum_step_hafnia_less_silica_eV": -1.293, "slab_gap_eV": 4.343, "highest_filled_state_shares": {"O": 0.95, "Si": 0.04, "Hf": 0.0, "Dy": 0.0, "Ca": 0.01}, "lowest_empty_state_shares": {"O": 0.39, "Si": 0.0, "Hf": 0.61, "Dy": 0.0, "Ca": 0.0}, "threshold_shift_V": -0.635, "largest_force_left_eV_per_angstrom": 0.09, "dopants": {"Ca": {"effective_coordination_number": 4.93, "oxygen_bond_angstrom": 2.346, "share_of_its_oxygens_on_Si": 0.65, "share_of_its_oxygens_on_Hf": 0.45}, "Dy": {"effective_coordination_number": 5.51, "oxygen_bond_angstrom": 2.284, "share_of_its_oxygens_on_Si": 0.5, "share_of_its_oxygens_on_Hf": 0.6}}, "Si_O_Si_bridges": 41, "oxygens_on_one_Si": 14, "O_O_bonds": 0}, "structure_from_the_learned_potentials": {"cell_angstrom": [10.5, 10.5, 29.0], "elements": "O O O O Si O O Si Si Si O O Si O O O O Si Si O O O O O Si Si O Si O O O O O Si Si Si O Si Si Si Si O O O O O O Si O O O O O O O O O O Si Si Si O O Si O O Si O O O Si O O O O O Hf O O Hf O O O O Hf O O O O O O O Hf O Hf O Hf O O Hf O O Hf Hf Hf Hf O Hf Hf O O Hf O O Hf O O O O O O Hf Hf O Hf O O O O O Hf Hf Hf O O Hf O Hf O O Hf O O O O Dy Dy O Ca O Ca O O O O Ca Dy O Ca O Dy O", "tags": "101101000001100010010001011001010111111110001101100101011110111010010001211112222122122111112211122211121112211212122121211121121212222212211222111111111111111111", "positions_angstrom": [[2.177, 6.108, 10.516], [8.428, 9.501, 7.528], [1.226, 2.725, 9.724], [0.594, 7.348, 16.068], [6.46, 1.243, 6.051], [10.124, 5.665, 10.428], [7.334, 5.438, 5.768], [0.918, 10.482, 6.565], [5.293, 10.36, 8.296], [8.407, 6.592, 6.227], [3.147, 2.494, 6.134], [0.476, 6.151, 13.122], [7.986, 9.231, 11.124], [2.041, 4.934, 6.104], [6.105, 4.55, 8.018], [6.341, 0.931, 7.644], [5.292, 10.413, 9.889], [0.314, 2.493, 8.378], [7.405, 8.448, 8.223], [2.689, 9.098, 9.878], [0.814, 1.424, 7.288], [8.409, 8.034, 5.396], [5.873, 8.886, 7.835], [4.768, 5.433, 10.04], [0.693, 5.272, 6.972], [5.427, 10.303, 11.483], [5.768, 1.236, 12.086], [3.574, 0.929, 6.18], [9.287, 2.164, 8.771], [5.071, 2.921, 10.12], [3.861, 0.274, 7.655], [4.014, 9.906, 12.14], [2.281, 0.068, 5.667], [1.127, 9.384, 9.386], [3.073, 8.745, 11.415], [2.005, 6.55, 16.187], [3.774, 5.245, 12.476], [0.816, 6.502, 9.732], [8.73, 1.721, 10.253], [10.124, 5.279, 12.012], [1.941, 1.852, 13.985], [7.872, 6.982, 7.719], [10.147, 10.115, 5.617], [5.003, 0.852, 5.381], [6.564, 9.262, 11.955], [0.356, 8.028, 9.868], [0.218, 3.897, 7.637], [6.09, 2.666, 11.395], [1.814, 1.749, 12.272], [9.927, 5.966, 6.201], [1.153, 6.205, 8.2], [9.066, 8.783, 12.232], [7.592, 0.254, 5.391], [1.913, 8.616, 12.483], [3.555, 4.084, 8.145], [7.519, 2.717, 10.644], [4.175, 7.533, 11.371], [5.996, 3.527, 12.741], [0.83, 2.566, 11.28], [6.264, 4.364, 6.386], [3.671, 6.012, 11.081], [0.556, 0.11, 10.187], [0.718, 4.019, 12.013], [4.898, 4.13, 9.058], [9.823, 1.972, 11.456], [6.743, 2.852, 5.936], [3.355, 4.049, 6.519], [8.163, 6.597, 17.796], [0.94, 9.397, 7.769], [4.732, 4.597, 5.831], [8.635, 9.6, 5.918], [7.662, 8.33, 9.823], [4.463, 9.686, 21.803], [3.332, 9.567, 17.784], [0.132, 6.506, 18.549], [4.836, 0.423, 15.43], [9.482, 4.722, 18.219], [7.232, 0.94, 23.563], [1.934, 9.685, 21.597], [0.692, 2.687, 23.185], [7.231, 7.942, 23.575], [7.208, 6.768, 14.432], [7.231, 4.435, 23.569], [4.788, 4.441, 23.612], [5.49, 2.593, 14.734], [4.788, 7.935, 23.614], [4.467, 2.689, 21.798], [8.273, 7.964, 20.018], [8.391, 0.77, 19.898], [8.275, 4.737, 19.774], [3.186, 4.486, 19.838], [0.789, 1.08, 19.455], [5.936, 2.687, 23.192], [9.71, 9.686, 21.806], [6.814, 5.984, 16.163], [1.852, 4.944, 16.045], [4.347, 0.947, 17.29], [4.79, 0.939, 23.614], [7.183, 6.195, 21.614], [5.935, 9.686, 23.195], [0.726, 4.241, 19.299], [2.822, 7.915, 19.905], [9.644, 0.762, 18.307], [0.686, 6.187, 23.188], [2.028, 2.666, 19.469], [2.063, 9.826, 19.426], [3.282, 0.903, 19.94], [3.348, 7.937, 22.083], [5.931, 6.188, 23.195], [2.873, 2.339, 17.716], [2.836, 6.591, 17.678], [8.596, 7.939, 22.096], [9.67, 2.757, 17.761], [7.181, 9.688, 21.61], [7.046, 6.4, 19.514], [4.465, 6.189, 21.795], [10.044, 4.441, 23.616], [8.488, 4.66, 16.302], [1.985, 7.94, 23.561], [5.323, 2.603, 16.765], [9.712, 6.19, 21.802], [1.846, 6.029, 19.507], [7.108, 9.694, 19.538], [5.72, 8.084, 19.537], [3.351, 4.438, 22.08], [5.822, 8.014, 16.501], [9.213, 0.695, 16.329], [1.938, 2.69, 21.597], [5.95, 0.073, 18.109], [1.985, 4.434, 23.554], [4.539, 7.862, 17.951], [3.353, 0.937, 22.08], [8.599, 4.439, 22.095], [10.045, 0.938, 23.614], [9.714, 2.691, 21.802], [0.69, 9.685, 23.187], [8.316, 9.54, 17.962], [8.602, 0.938, 22.092], [1.985, 0.935, 23.551], [3.019, 7.042, 15.051], [9.689, 8.037, 17.413], [1.935, 6.194, 21.601], [10.042, 7.935, 23.619], [7.187, 2.693, 21.608], [7.273, 1.751, 14.838], [7.254, 10.122, 16.023], [9.235, 7.303, 13.916], [3.331, 2.691, 14.267], [0.402, 10.222, 12.395], [8.798, 8.523, 15.658], [3.267, 9.236, 14.41], [5.585, 4.648, 15.257], [0.722, 2.832, 14.454], [0.393, 9.426, 18.31], [5.595, 5.875, 18.073], [6.192, 5.675, 12.855], [9.218, 2.664, 15.506], [8.214, 0.214, 10.491], [3.979, 4.331, 17.219], [8.635, 5.35, 12.586], [2.144, 4.824, 13.85], [1.76, 0.337, 14.416]]}, "structure_after_r2SCAN": {"cell_angstrom": [10.5, 10.5, 29.0], "elements": "O O O O Si O O Si Si Si O O Si O O O O Si Si O O O O O Si Si O Si O O O O O Si Si Si O Si Si Si Si O O O O O O Si O O O O O O O O O O Si Si Si O O Si O O Si O O O Si O O O O O Hf O O Hf O O O O Hf O O O O O O O Hf O Hf O Hf O O Hf O O Hf Hf Hf Hf O Hf Hf O O Hf O O Hf O O O O O O Hf Hf O Hf O O O O O Hf Hf Hf O O Hf O Hf O O Hf O O O O Dy Dy O Ca O Ca O O O O Ca Dy O Ca O Dy O", "tags": "101101000001100010010001011001010111111110001101100101011110111010010001211112222122122111112211122211121112211212122121211121121212222212211222111111111111111111", "positions_angstrom": [[2.115, 6.137, 10.508], [8.428, 9.501, 7.528], [1.212, 2.761, 9.72], [0.25, 7.714, 15.792], [6.46, 1.243, 6.051], [10.017, 5.745, 10.353], [7.334, 5.438, 5.768], [0.918, 10.482, 6.565], [5.293, 10.36, 8.296], [8.407, 6.592, 6.227], [3.147, 2.494, 6.134], [0.339, 6.33, 12.988], [7.993, 9.284, 11.103], [2.041, 4.934, 6.104], [6.105, 4.55, 8.018], [6.341, 0.931, 7.644], [5.307, 10.452, 9.88], [0.314, 2.493, 8.378], [7.405, 8.448, 8.223], [2.679, 9.211, 9.842], [0.814, 1.424, 7.288], [8.409, 8.034, 5.396], [5.873, 8.886, 7.835], [4.744, 5.433, 10.047], [0.693, 5.272, 6.972], [5.466, 10.382, 11.467], [5.827, 1.313, 12.067], [3.574, 0.929, 6.18], [9.287, 2.164, 8.771], [5.062, 2.891, 10.065], [3.861, 0.274, 7.655], [4.048, 9.993, 12.106], [2.281, 0.068, 5.667], [1.107, 9.437, 9.384], [3.087, 8.855, 11.368], [1.671, 6.928, 15.956], [3.722, 5.413, 12.458], [0.768, 6.543, 9.708], [8.711, 1.766, 10.245], [10.001, 5.391, 11.943], [1.828, 2.083, 13.963], [7.872, 6.982, 7.719], [10.147, 10.115, 5.617], [5.003, 0.852, 5.381], [6.58, 9.325, 11.943], [0.356, 8.074, 9.863], [0.218, 3.897, 7.637], [6.084, 2.734, 11.343], [1.768, 1.893, 12.265], [9.927, 5.966, 6.201], [1.153, 6.205, 8.2], [9.094, 8.856, 12.186], [7.592, 0.254, 5.391], [1.937, 8.768, 12.444], [3.555, 4.084, 8.145], [7.522, 2.798, 10.616], [4.158, 7.62, 11.238], [5.874, 3.709, 12.584], [0.776, 2.68, 11.268], [6.264, 4.364, 6.386], [3.622, 6.093, 11.026], [0.502, 0.156, 10.168], [0.617, 4.148, 11.947], [4.898, 4.13, 9.058], [9.792, 2.031, 11.453], [6.743, 2.852, 5.936], [3.355, 4.049, 6.519], [7.804, 7.104, 17.526], [0.94, 9.397, 7.769], [4.732, 4.597, 5.831], [8.635, 9.6, 5.918], [7.666, 8.351, 9.824], [4.104, 10.218, 21.513], [3.043, 10.055, 17.496], [-0.229, 7.02, 18.315], [4.716, 0.896, 15.211], [9.144, 5.228, 17.934], [6.872, 1.472, 23.273], [1.574, 10.217, 21.307], [0.332, 3.219, 22.895], [6.872, 8.475, 23.284], [6.972, 7.147, 14.11], [6.872, 4.968, 23.279], [4.429, 4.973, 23.321], [5.305, 3.0, 14.585], [4.429, 8.467, 23.324], [4.108, 3.221, 21.508], [7.946, 8.477, 19.728], [8.071, 1.28, 19.623], [7.938, 5.262, 19.495], [2.846, 5.007, 19.568], [0.489, 1.607, 19.126], [5.577, 3.219, 22.902], [9.351, 10.218, 21.516], [6.518, 6.5, 15.862], [1.519, 5.321, 15.88], [4.077, 1.426, 17.039], [4.43, 1.471, 23.324], [6.823, 6.728, 21.324], [5.576, 10.218, 22.905], [0.411, 4.733, 18.934], [2.501, 8.431, 19.627], [9.336, 1.272, 18.029], [0.327, 6.719, 22.898], [1.732, 3.181, 19.168], [1.757, 10.333, 19.125], [2.962, 1.416, 19.655], [2.989, 8.469, 21.793], [5.572, 6.72, 22.905], [2.604, 2.839, 17.443], [2.461, 7.084, 17.445], [8.236, 8.471, 21.806], [9.236, 3.259, 17.492], [6.822, 10.22, 21.32], [6.706, 6.917, 19.235], [4.106, 6.721, 21.505], [9.684, 4.973, 23.326], [8.323, 5.276, 15.944], [1.626, 8.472, 23.271], [5.097, 3.072, 16.607], [9.352, 6.723, 21.512], [1.49, 6.535, 19.237], [6.797, 10.213, 19.259], [5.402, 8.607, 19.217], [2.992, 4.97, 21.79], [5.414, 8.5, 16.137], [9.046, 1.141, 16.052], [1.579, 3.222, 21.307], [5.665, 0.582, 17.855], [1.626, 4.966, 23.264], [4.207, 8.318, 17.665], [2.994, 1.469, 21.79], [8.24, 4.971, 21.804], [9.685, 1.471, 23.324], [9.355, 3.223, 21.512], [0.331, 10.217, 22.897], [8.014, 10.048, 17.685], [8.242, 1.47, 21.802], [1.625, 1.467, 23.261], [2.766, 7.348, 14.876], [9.368, 8.536, 17.176], [1.576, 6.726, 21.311], [9.683, 8.467, 23.328], [6.828, 3.225, 21.318], [7.1, 2.199, 14.686], [7.021, 10.618, 15.745], [9.111, 7.436, 13.92], [3.167, 3.018, 14.203], [0.394, 10.326, 12.394], [8.476, 8.924, 15.417], [3.316, 9.505, 14.356], [5.369, 5.071, 15.043], [0.585, 3.048, 14.364], [0.097, 9.915, 18.034], [5.25, 6.394, 17.794], [6.155, 5.884, 12.561], [9.018, 3.14, 15.245], [8.175, 0.27, 10.471], [3.734, 4.797, 16.991], [8.531, 5.389, 12.562], [2.01, 5.069, 13.734], [1.747, 0.574, 14.446]]}, "notes_on_the_results": {"known_limit": "Where our DFT code holds a lanthanide's 4f shell in the core, it uses pslibrary's PAW files with an added f projector. That projector was set by agreement with VASP, so a repeat in VASP isn't wholly independent. "}, "run_times": ["melt and quench of 2 cells with the learned potential PET-MAD, 64 runs (162 atoms): 2,986 to 5,353 s each on 4 vCPUs (AMD EPYC, Intel Xeon).", "r²SCAN relaxation in our DFT code, 128 runs (162 atoms): 137 to 1,012 s each on 16 vCPUs (AMD EPYC, Intel Xeon).", "HSE06 single point in our DFT code, 4 runs (162 atoms): 480 to 729 s each on 16 vCPUs (AMD EPYC)."]}